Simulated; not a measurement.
{"formula": "Zr5GeBi2", "space_group": "Pbam", "property": "plasma frequency and Fermi velocity", "method": {"name": "r²SCAN", "program": "The DFT code and BoltzTraP2 26.3.1", "known_error": "In our tests on 28 metals, its plasma frequencies missed the measured ones by 13% in the median and were mostly too high, most of all in the magnets Fe and FeSn, at 1.7 and 2.6 times the measured."}, "notes": ["BoltzTraP2 interpolated the bands from 1728 irreducible k-points. The sums over the Fermi surface are at 300 K, without spin–orbit coupling. The plasma frequency is Drude's, unscreened. All electrons are taken to have one mean free path λ, which isn't calculated. Correlations that make electrons heavier are left out."], "structure": {"cell": {"a": 7.565, "b": 11.639, "c": 4.179}, "sites": [["Zr", "2a", 0, 0, 0], ["Zr", "4g", 0.133, 0.2937, 0], ["Zr", "4h", 0.2052, 0.571, 0.5], ["Ge", "2c", 0, 0.5, 0], ["Bi", "4h", 0.0874, 0.8239, 0.5]], "relaxed_in": "r²SCAN", "starting_structure": "a calculated one from the Alexandria database"}, "values": {"plasma_frequency_eV": 1.88, "rms_fermi_velocity_1e5_m_per_s": 2.26, "resistivity_times_mean_free_path_1e-16_ohm_m2": 34.4, "lowest_plasma_frequency_eV": 1.75, "highest_plasma_frequency_eV": 1.95, "resistivity_times_mean_free_path_along_best_axis_1e-16_ohm_m2": 32.5, "resistivity_times_mean_free_path_along_worst_axis_1e-16_ohm_m2": 38.2}, "ground_state": {"method": "r²SCAN", "program": "dft", "energy_above_hull_meV_per_atom": 89, "magnetic_order": "none"}, "notes_on_the_results": {"notes": ["The plasma frequency is 1.95 eV along c, 1.94 along a and 1.75 along b, with a root mean square of 1.88. On their own k-mesh, these sums have 0.61 states per eV and atom at the Fermi level.", "The resistivity times λ is 32.5 × 10⁻¹⁶ Ω m² along a, 33.0 along c and 38.2 along b, with a harmonic mean of 34.4."]}, "run_times": {"this_property": ["r²SCAN single point with band energies, 10 runs (16 atoms, 120 k-points): from 10 s (bands at 108 k-points) to 1.9 min (bands at 864 k-points) on 16 vCPUs, summing to 10 min.", "BoltzTraP2, band interpolation and Boltzmann transport, 5 runs (16 atoms, 8 bands): from 5 s (46 irreducible k-points) to 26 s (1,728 irreducible k-points) on 4 vCPUs (Intel Xeon), summing to 49 s.", "Together these used 2.7 vCPU-hours."]}}